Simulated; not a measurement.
{"formula": "K2PbCu2Br6", "space_group": "C2/m", "property": "relaxed structure and formation energy", "method": {"name": "r²SCAN+rVV10", "program": "dft"}, "notes": ["A learned potential took the relaxation's first steps, and DFT finished it. No distortion of lower symmetry was looked for, except any that an order of spins or orbitals brings, so the crystal may be unstable against one.", "The values with spin–orbit coupling rest on a further run, with no atom moved. All the others leave it out. In our tests on four compounds of Pb, formation energies lay 0.12 eV per atom below measured enthalpies on average without the coupling, and 0.03 below with it.", "The hull is built from a list of measured and predicted phases of these elements, in the same method. Most of those were relaxed by a learned potential and then loosely by DFT, which in a few left the potential's cell as it was.", "In our tests the cohesive energies of 22 transition metals missed by 0.4 eV per atom on average, and a compound carries its elements' errors in proportion.", "Without spin–orbit coupling, which lowers free atoms of Tl, Pb, Bi and Po, the cohesive energy is too high.", "A label such as Br1 counts that element's sites, in the structure's order.", "The formation energy is relative to bcc K, fcc Pb, fcc Cu and solid Br₂.", "Our list of phases has no other structure of this formula, so none was compared.", "r²SCAN binds monovalent Cu in halides too weakly against divalent Cu and the metal, by 0.3 to 0.5 eV for each Cu atom in our tests against measurement. So it makes the real CuCl, CuBr and CuI unstable, and halides with less Cu too stable.", "r²SCAN+rVV10 puts Cu's and Ag's filled d levels too high, so such a compound's gap is typically 1 to 2 eV too narrow, and can close.", "With spin–orbit coupling a gap in r²SCAN+rVV10 is usually too narrow, so it needn't be nearer the real one than the gap without."], "values": {"formation_energy_eV_per_atom": -1.076, "energy_above_hull_meV_per_atom": 68, "cohesive_energy_eV_per_atom": 3.09, "band_gap_eV": 2.02, "gap_is_direct": false, "least_direct_gap_eV": 2.03, "density_g_per_cm3": 4.23, "volume_Å3_per_atom": 31.81, "magnetic_order": "none", "formation_energy_with_spin_orbit_eV_per_atom": -1.05, "band_gap_with_spin_orbit_eV": 1.75, "least_direct_gap_with_spin_orbit_eV": 1.77, "dimensions_of_bonding": 3, "is_polar": false, "nearest_neighbours_Å": {"Cu–Br": 2.35, "Pb–Br": 3.0, "K–Br": 3.23}, "neighbours": {"K": "7 Br (5 at 3.23 to 3.36 and 2 at 4.08 Å) [2 more Br at 4.37 Å]", "Pb": "6 Br (2 at 3.00 and 4 at 3.01 Å) [PbBr₆ octahedron, angles 82 to 98°]", "Cu": "3 Br (1 at 2.35 and 2 at 2.37 Å) and 1 Cu at 2.57 Å [CuBr₃, with angles of 109 and 121°]", "Br1": "1 Cu at 2.35 Å, 1 Pb at 3.00 Å and 3 K (1 at 3.23 and 2 at 4.08 Å)", "Br2": "1 Cu at 2.37 Å, 1 Pb at 3.01 Å and 2 K at 3.29 and 3.36 Å"}, "lowest_mixture_of_other_formulas": [{"formula": "KPb2Br5", "space_group": "P2_1/c", "share_of_atoms": 0.364, "formation_energy_eV_per_atom": -1.308, "structure_is_from": "the Materials Project"}, {"formula": "Cu3Br4", "space_group": "P-43m", "share_of_atoms": 0.318, "formation_energy_eV_per_atom": -0.405, "structure_is_from": "OQMD"}, {"formula": "KBr", "space_group": "Fm-3m", "share_of_atoms": 0.273, "formation_energy_eV_per_atom": -1.979, "structure_is_from": "the Materials Project"}, {"formula": "Cu", "share_of_atoms": 0.045}], "energy_above_that_mixture_meV_per_atom": 68}, "structure": {"cell": {"a": 13.268, "b": 7.785, "c": 7.823, "beta": 119.98}, "sites": [["K", "4i", 0.2354, 0, 0.7031], ["Pb", "2a", 0, 0, 0], ["Cu", "4i", 0.4591, 0, 0.3124], ["Br", "4i", 0.2543, 0, 0.1311], ["Br", "8j", 0.0677, 0.2526, 0.3303]], "relaxed_in": "r²SCAN+rVV10", "before_relaxation": {"source": "a calculated one from the Alexandria database", "space_group": "C2/m", "cell": {"a": 13.471, "b": 7.944, "c": 8.073, "beta": 120.15}, "sites": [["K", "4i", 0.2334, 0, 0.6997], ["Pb", "2a", 0, 0, 0], ["Cu", "4i", 0.4593, 0, 0.309], ["Br", "4i", 0.2541, 0, 0.1245], ["Br", "8j", 0.0655, 0.2527, 0.3246]]}}, "notes_on_the_results": {"notes": ["Through its 6 Br, Pb shares corners with 6 Cu. Through its 3 Br, Cu shares corners with 3 Pb. That count leaves out K.", "No moments survive from a start with parallel spins.", "The band gap is indirect, from a point near k = (0.02, 0.2, 0.48) to the zone-boundary point k = (0, 0, 0.5). At their nearest, the two edges' k-points lie 0.16 Å⁻¹ apart. The least direct gap lies at the zone-boundary point k = (0, 0, 0.5). Here k is in the reciprocal axes of the conventional cell."], "on_the_method": {"known_error": "On compounds with a large volume per atom in our tests, it missed measured formation enthalpies by 0.06 eV per atom and volumes by 1.7% on average. Its competing phases and elements may have used any of our builds. Put on one zero, their energies agreed within 0.13 meV per atom in nine of ten, but about one magnetic run in fifty ended in another state."}}, "run_times": {"relaxation_and_ground_state": ["The learned potential PET-MAD, first guess at the structure, which DFT may not use (11 atoms): 11 s on 4 vCPUs (AMD EPYC).", "r²SCAN+rVV10 single point, 2 runs (11 atoms): 13 s (24 k-points) and 34 s (3×3×3 k-mesh, spin-polarised) on 4 vCPUs (Intel Xeon).", "r²SCAN+rVV10 single point (11 atoms, 5×5×5 k-mesh): 7 s on 16 vCPUs (Intel Xeon).", "r²SCAN+rVV10 relaxation (11 atoms, 3×3×3 k-mesh, 5 steps): 8 s on 16 vCPUs (Intel Xeon).", "r²SCAN+rVV10 single point with band energies, 3 runs (11 atoms, 3×3×3 k-mesh): from 11 s (bands at 75 k-points) to 13 s (bands at 54 k-points) on 16 vCPUs (Intel Xeon), summing to 36 s.", "r²SCAN+rVV10+SOC single point with band energies, 2 runs (11 atoms, 24 k-points): 13 s (with a search for the band edges over many further k-points) and 17 s (bands at 11 k-points) on 16 vCPUs (Intel Xeon).", "Together these used 25 vCPU-minutes."]}}